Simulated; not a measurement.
{"molecule": "VO2Cl", "what": "The cross section and rate for the ionisation of chlorodioxovanadium by electrons, with its polarisability, in the gas", "formula": "ClO2V", "about": "Each species is calculated as one molecule in vacuum, in its lowest form found. Molecules are chosen to fill series, and some have never been made.", "series": ["The ions of MO2Cl, in the gas", "The ions of VO2X, in the gas", "The ions of VOₙCl, in the gas"], "method": {"structure": "The lowest form found of the neutral, a singlet, from starts that the learned potential OrbMol-v2 proposed. It was relaxed in ωB97X-D3(BJ), in PySCF.", "cross_section": "The binary-encounter-Bethe (BEB) model of Kim and Rudd (Phys. Rev. A 50, 3954), a formula with no fitted constant, on the binding and kinetic energies of Hartree–Fock orbitals from PySCF 2.15.1. Those are in def2-TZVP. The level with the largest share (69%) of the orbital that ωB97X-D3(BJ)'s ion lacks is moved to ωB97M-V's vertical ionisation energy, as is any that lies above that, and the others keep Hartree–Fock's energies, which are often too deep. The rates depend strongly on those levels, so they're rougher than the peak. It's the total over all the ions that a collision gives, but leaves out excitation followed by autoionisation. Orbitals of like energies are listed together. Atoms beyond Ne have that basis uncontracted, and SBKJC core potentials, after Huo and Kim (Chem. Phys. Lett. 319, 576). Ionisation from those cores is left out.", "on_G₀W₀'s_levels": "The same sum, on ωB97X-D3(BJ)'s orbitals in that basis, with their binding energies from PySCF's G₀W₀ (density-fitted, by analytic continuation), and with no level moved. Each estimates a band of the photoelectron spectrum, without spin–orbit coupling, though beyond about 20 eV a real band often breaks up into satellites. Levels that DFT puts deeper than 40 eV only keep DFT's energies, and are marked so. A level's make-up is Löwdin's, in the free atoms' orbitals.", "dipole_and_polarisability": "ωB97M-V without its VV10 term, in PySCF, with all electrons in x2c-TZVPPall and diffuse functions. The polarisability is the electronic part alone, from the dipole in small static fields."}, "checks_against_measurements": ["On 1 measured peak cross section of a transition metal's compound, BEB on Hartree–Fock's levels is off by 0.30 Å² (2.0%), but that is too few to judge. BEB on G₀W₀'s levels is off by 9.7%.", "The rates, and the cross sections away from the peak, aren't checked.", "On 23 measured first photoelectron bands of transition metals' compounds (mostly closed shells), G₀W₀ is off by a mean of 0.25 eV (2.6%) and at most 0.7 eV, which passes the limit of 5% that was set beforehand. Their deeper levels aren't checked.", "On 16 measured polarisabilities (of hydrides, halides, three metallocenes and OsO4), ωB97M-V is off by a mean of 0.31 Å³ (3.6%), which passes the limit of 6% that was set beforehand, as do its trends. It had no case like this one, so this counts as unchecked."], "doubts": ["Some of these results are doubtful; see the notes after them."], "vertical_ionisation_energy_eV": {"ωB97M-V": 11.7, "PBE0-D3(BJ)": 11.45, "r²SCAN-D4": 11.24, "B2GP-PLYP-D3(BJ)": 12.66, "CCSD(T)": 11.86}, "Hartree–Fock_orbitals_[binding_eV,kinetic_eV,electrons]": [[13.0, 33.0, 2], [13.3, 26.4, 2], [13.9, 58.8, 2, "moved to the ionisation energy"], [14.2, 43.4, 2], [14.8, 63.6, 2], [15.5, 53.0, 2], [15.5, 65.8, 2], [16.9, 80.9, 2], [17.2, 66.4, 2], [29.8, 16.2, 2], [34.6, 85.8, 4], [61.7, 74.8, 6], [94.3, 41.4, 2], [561.0, 794.6, 4]], "BEB_cross_section_Å²": {"12 eV": 0.0178, "15 eV": 0.512, "20 eV": 2.29, "30 eV": 4.95, "50 eV": 7.42, "70 eV": 8.19, "100 eV": 8.33, "200 eV": 7.08, "500 eV": 4.4, "1000 eV": 2.74}, "its_peak": {"eV": 89, "Å²": 8.36}, "BEB_rate_coefficient_for_Maxwellian_electrons_m³_per_s": {"kT = 2 eV": {"value": 7.4e-17, "with_the_methods'_highest_and_lowest_ionisation_energies": [6.3e-17, 8.3e-17]}, "kT = 3 eV": {"value": 8.9e-16, "with_the_methods'_highest_and_lowest_ionisation_energies": [8e-16, 9.5e-16]}, "kT = 5 eV": {"value": 7.7e-15, "with_the_methods'_highest_and_lowest_ionisation_energies": [7.2e-15, 7.9e-15]}, "kT = 10 eV": {"value": 4.8e-14, "with_the_methods'_highest_and_lowest_ionisation_energies": [4.6e-14, 4.9e-14]}}, "on_G₀W₀'s_levels": {"G₀W₀_levels_[binding_eV,kinetic_eV,electrons,make-up]": [[11.8, 49.2, 2, "56% O 2p, 43% Cl 3p"], [12.4, 31.4, 2, "80% Cl 3p"], [12.4, 47.2, 2, "51% O 2p, 47% Cl 3p"], [12.9, 43.8, 2, "52% Cl 3p, 40% O 2p"], [13.6, 70.0, 2, "64% O 2p, 23% V 3d"], [14.0, 56.8, 2, "42% O 2p, 33% Cl 3p"], [14.2, 71.6, 2, "62% O 2p, 36% V 3d"], [14.6, 81.6, 2, "56% O 2p, 31% V 3d"], [15.0, 69.7, 2, "60% O 2p, 33% V 3d"], [25.0, 16.6, 2, "92% Cl 3s"], [29.0, 87.6, 4, "84% O 2s"], [52.2, 73.5, 6, "96% V 3p", "DFT's"], [79.7, 40.7, 2, "96% V 3s", "DFT's"], [524.3, 793.8, 4, "100% O 1s", "DFT's"]], "BEB_cross_section_Å²": {"12 eV": 0.0104, "15 eV": 0.861, "20 eV": 2.98, "30 eV": 5.88, "50 eV": 8.54, "70 eV": 9.37, "100 eV": 9.46, "200 eV": 7.99, "500 eV": 4.95, "1000 eV": 3.07}, "its_peak": {"eV": 88, "Å²": 9.51}, "BEB_rate_coefficient_for_Maxwellian_electrons_m³_per_s": {"kT = 2 eV": 1.1e-16, "kT = 3 eV": 1.2e-15, "kT = 5 eV": 9.9e-15, "kT = 10 eV": 5.8e-14}, "agreement": "Its first level, at 11.84 eV, is 1% above ωB97M-V's vertical ionisation energy. Its peak is 14% above that on Hartree–Fock's levels, and its rate at kT = 3 eV is 40% above theirs."}, "in_ωB97M-V": {"dipole_moment_D": 2.17, "mean_polarisability_Å³": 7.49}, "atoms_in_ωB97X-D3(BJ)_Å": "V 0.000 0.000 0.000; O -1.094 -0.829 -0.746; O 1.311 -0.837 0.152; Cl -0.560 1.470 1.510", "notes_on_the_results": {"doubts": ["The double hybrid lies 0.96 eV outside the other functionals' range for the vertical ionisation energy. Either side may be wrong, as where one determinant describes a species badly.", "In the reference determinant of CCSD(T), VO2Cl⁺ at the neutral's structure is a mixture of spins (⟨S²⟩ is 0.96, against 0.75 for a pure doublet), which makes CCSD(T) and B2GP-PLYP-D3(BJ) less sure."]}, "run_times": ["ωB97X-D3(BJ) relaxations of a neutral species, with its vibrations, and its single points in four functionals and with spin–orbit coupling, and its ions at that structure, its Hartree–Fock orbitals and its dipole in small fields, in PySCF (4 atoms): 478 s on 4 vCPUs (AMD EPYC).", "ωB97X-D3(BJ) single points of a neutral and its cation, with the neutral's Hartree–Fock orbitals and G0W0 levels, in PySCF (4 atoms): 47 s on 4 vCPUs (AMD EPYC)."]}